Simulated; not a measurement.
{"formula": "Mn5Ge3Br16", "space_group": "Cm", "property": "relaxed structure and formation energy", "method": {"name": "r²SCAN+U+rVV10 (U = 1.7 eV on Mn)", "program": "dft", "known_error": "On oxides and halides with a U in our tests, it missed measured formation enthalpies by 0.03 eV per atom and volumes by 2% on average. Its competing phases and elements may have used any of our builds. Put on one zero, their energies agreed within 0.13 meV per atom in nine of ten, but about one magnetic run in fifty ended in another state."}, "notes": ["A learned potential took the relaxation's first steps, and DFT finished it. No distortion of lower symmetry was looked for, except any that an order of spins or orbitals brings, so the crystal may be unstable against one.", "The hull is built from a list of measured and predicted phases of these elements, in the same method. Most of those were relaxed by a learned potential and then loosely by DFT, which in a few left the potential's cell as it was.", "The energies of the metals with a U, and of O₂, F₂ and Cl₂, each have a shift that is fitted to measured formation enthalpies.", "A label such as Mn1 counts that element's sites, in the structure's order.", "Our list of phases has no other structure of this formula, so none was compared.", "In our tests on five chlorides and bromides, the gap in r²SCAN with a U was up to 1.5 eV too narrow.", "r²SCAN+U+rVV10 can choose the wrong magnetic order, or give one to a crystal that really has none."], "structure": {"cell": {"a": 13.675, "b": 7.831, "c": 12.456, "beta": 90.31}, "sites": [["Mn", "2a", 0, 0, 0], ["Mn", "2a", 0.1632, 0, 0.2623], ["Mn", "2a", 0.4958, 0, 0.7588], ["Mn", "4b", 0.414, 0.2471, 0.4989], ["Ge", "2a", 0.6603, 0, 0.5004], ["Ge", "4b", 0.2464, 0.2475, 0.9998], ["Br", "2a", 0.1574, 0, 0.8723], ["Br", "2a", 0.3247, 0, 0.1337], ["Br", "2a", 0.3383, 0, 0.627], ["Br", "2a", 0.4912, 0, 0.3753], ["Br", "2a", 0.6634, 0, 0.8675], ["Br", "2a", 0.8364, 0, 0.6171], ["Br", "2a", 0.8395, 0, 0.1226], ["Br", "2a", 0.9961, 0, 0.3799], ["Br", "4b", 0.073, 0.2564, 0.6286], ["Br", "4b", 0.0823, 0.2377, 0.1312], ["Br", "4b", 0.251, 0.2477, 0.375], ["Br", "4b", 0.4175, 0.2529, 0.8768]], "relaxed_in": "r²SCAN+U+rVV10 (U = 1.7 eV on Mn)", "before_relaxation": {"source": "a calculated one from the Alexandria database", "space_group": "Cm", "cell": {"a": 13.928, "b": 7.959, "c": 12.611, "beta": 90.64}, "sites": [["Mn", "2a", 0, 0, 0], ["Mn", "2a", 0.1633, 0, 0.2645], ["Mn", "2a", 0.4947, 0, 0.7603], ["Mn", "4b", 0.4147, 0.2466, 0.4985], ["Ge", "2a", 0.6598, 0, 0.5], ["Ge", "4b", 0.2458, 0.2469, 0.9993], ["Br", "2a", 0.1544, 0, 0.8758], ["Br", "2a", 0.3198, 0, 0.1347], ["Br", "2a", 0.3426, 0, 0.6266], ["Br", "2a", 0.4894, 0, 0.3788], ["Br", "2a", 0.6594, 0, 0.8695], ["Br", "2a", 0.8377, 0, 0.6109], ["Br", "2a", 0.8416, 0, 0.1173], ["Br", "2a", 0.9976, 0, 0.383], ["Br", "4b", 0.0698, 0.2631, 0.6289], ["Br", "4b", 0.0847, 0.2303, 0.1316], ["Br", "4b", 0.2506, 0.2437, 0.3785], ["Br", "4b", 0.4187, 0.2503, 0.8801]]}}, "values": {"formation_energy_eV_per_atom": -0.975, "energy_above_hull_meV_per_atom": 23, "band_gap_eV": 3.03, "gap_is_direct": false, "least_direct_gap_eV": 3.24, "density_g_per_cm3": 4.41, "volume_Å3_per_atom": 27.79, "magnetic_order": "ferrimagnetic", "kind_of_order_is_decided_in_this_method": true, "net_moment_μB_per_formula_unit": 5.0, "dimensions_of_bonding": 3, "is_polar": true, "nearest_neighbours_Å": {"Mn–Br": 2.66, "Ge–Br": 2.76}, "neighbours": {"Mn1, Mn2, Mn3 and Mn4": "6 Br at 2.66 to 2.74 Å [MnBr₆ octahedron, angles 86 to 95°]", "Ge1 and Ge2": "6 Br at 2.76 to 2.81 Å [GeBr₆ octahedron, angles 85 to 94°]", "Br1, Br2, Br5 and Br7": "1 Mn at 2.66 to 2.74 Å and 2 Ge at 2.77 to 2.81 Å", "Br3 and Br8": "3 Mn at 2.70 to 2.72 Å", "Br4, Br6, Br9 and Br10": "2 Mn at 2.69 to 2.72 Å and 1 Ge at 2.76 to 2.81 Å", "Br11 and Br12": "2 Mn at 2.68 to 2.71 Å and 1 Ge at 2.80 to 2.81 Å"}, "shortest_distances_of_other_pairs_Å": {"Mn–Mn": 3.87, "Ge–Ge": 3.88, "Mn–Ge": 3.88}, "lowest_mixture_of_other_formulas": [{"formula": "MnBr2", "space_group": "P-3m1", "share_of_atoms": 0.625, "formation_energy_eV_per_atom": -1.259, "structure_is_from": "the Materials Project"}, {"formula": "GeBr2", "space_group": "P2_1/c", "share_of_atoms": 0.375, "formation_energy_eV_per_atom": -0.563, "structure_is_from": "the Materials Project"}], "energy_above_that_mixture_meV_per_atom": 23}, "notes_on_the_results": {"notes": ["Through its 6 Br, each Mn shares edges with 1 to 3 Mn and 1 to 4 Ge, and corners with 2 to 4 Mn (Mn–Br–Mn 130 to 132°) and 0 to 4 Ge. Through its 6 Br, Ge1 shares edges with 5 Mn, and corners with 2 Mn. Through its 6 Br, Ge2 shares edges with 3 Mn and 2 Ge, and corners with 2 Mn.", "The formation energy is relative to Mn's fitted energy, diamond Ge and solid Br₂.", "Occupations of the d shells' natural orbitals, out of 1 for each spin, with U = 1.7 eV on Mn: Mn1, majority 1.00 × 5 and minority 0.10 × 2, 0.03 × 2, 0.02; Mn2, majority 1.00 × 5 and minority 0.10, 0.09, 0.03, 0.02 × 2; Mn3, majority 1.00 × 4, 0.99 and minority 0.10 × 2, 0.02 × 3; Mn4, majority 1.00 × 5 and minority 0.10 × 2, 0.03, 0.02 × 2.", "The band gap is indirect, from a point near k = (1, 0.33, 0) to the zone-boundary point k = (0, 0, 0.5). Both edges of the gap belong to the majority spin. The least direct gap within one spin lies at the zone-boundary point k = (1, 0, 0). Here k is in the reciprocal axes of the conventional cell."]}, "run_times": {"relaxation_and_ground_state": ["The learned potential PET-OMat, first guess at the structure, which DFT may not use (24 atoms): 7 s on 4 vCPUs (Intel Xeon).", "r²SCAN+U+rVV10 single point, 44 runs (spin-polarised): from 8 s (24 atoms, 18 k-points, light settings) to 43 s (24 atoms, 64 k-points) on 16 vCPUs, summing to 14 min.", "r²SCAN+U+rVV10 relaxation (24 atoms, 18 k-points, spin-polarised, 6 steps): 64 s on 16 vCPUs (Intel Xeon).", "r²SCAN+U+rVV10 single point with band energies, 2 runs (24 atoms, 60 k-points, spin-polarised): 29 s (bands at 30 k-points) and 78 s (bands at 46 k-points) on 16 vCPUs.", "Together these used 4.4 vCPU-hours."]}}